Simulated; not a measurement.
{"formula": "YI2", "space_group": "R3m", "property": "magnetic ground state among collinear orders", "method": {"name": "r²SCAN+rVV10", "program": "dft", "known_error": "On insulators without a U in our tests, it told rightly whether a magnet has a net moment or is an antiferromagnet in 124 of 135, missed measured ordered moments by 0.4 μB on average, and gave an order to 9 of 22 that really have none. Its competing phases and elements may have used any of our builds. Put on one zero, their energies agreed within 0.13 meV per atom in nine of ten, but about one magnetic run in fifty ended in another state."}, "notes": ["The moments are spins alone, and a site's is that within a sphere whose radius is about 0.4 of its atom's shortest bond.", "The values with spin–orbit coupling rest on a further run, with no atom moved and the spins started along c. All the others leave it out.", "Without a U, the gap in r²SCAN+rVV10 of a compound with moments on an open d shell can be several times too narrow."], "caution": "Some of these results are doubtful; see the notes after them.", "structure": {"cell": {"a": 4.061, "c": 22.606}, "sites": [["Y", "3a", 0, 0, 0], ["I", "3a", 0, 0, 0.2438], ["I", "3a", 0, 0, 0.423]], "relaxed_in": "r²SCAN+rVV10", "starting_structure": "a calculated one from the Alexandria database"}, "values": {"magnetic_order": "antiferromagnetic", "kind_of_order_is_decided_in_this_method": true, "net_moment_μB_per_formula_unit": 0.0, "site_moments_μB": {"Y": [0.37, -0.37, 0.13, -0.13]}, "with_spin_orbit": {"sizes_of_spin_moments_μB": {"Y": {"from": 0.13, "to": 0.37}}}, "without_it_on_the_same_k_points": {"sizes_of_spin_moments_μB": {"Y": {"from": 0.13, "to": 0.37}}}, "list_of_orders": [{"order": "the ground state's order (spins opposed in all of the Y–Y pairs at 7.03 Å and all at 7.90 Å)", "energy_meV_per_magnetic_atom": -4.8}, {"order": "spins opposed in none of the Y–Y pairs at 7.03 Å and all at 7.90 Å (0.4 μB on Y)", "energy_meV_per_magnetic_atom": -0.6}, {"order": "spins opposed in none of the Y–Y pairs at 7.03 Å and half at 7.90 Å (0.4 μB on Y)", "energy_meV_per_magnetic_atom": -0.3}, {"order": "parallel spins (0.4 μB on Y)", "energy_meV_per_magnetic_atom": 0}]}, "ground_state": {"method": "r²SCAN+rVV10", "program": "dft", "energy_above_hull_meV_per_atom": 0}, "notes_on_the_results": {"notes": ["By their coarse meshes of k-points, the list's energies can be several meV off.", "Spins are parallel out to 4.06 Å, and opposed in all of the Y–Y pairs at 7.03 Å and in all at 7.89 Å. The spins form alternating (011) layers, 2.3 Å apart.", "This is the lowest state found from 11 collinear starts. The list's distances and energies, per magnetic atom, are from rougher runs with fewer k-points, on the structure relaxed from parallel spins. With the two compared states relaxed and with the full k-points, this state lies 5.6 meV per magnetic atom below parallel spins. The list leaves out the state without moments, which lies at +377. In the list, the state at 0 is a metal. The atoms that count as magnetic here are half of the Y.", "In its magnetic order, a distortion shifts atoms by up to 0.01 Å, which is averaged out in the structure that is given."]}}